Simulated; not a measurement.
{"formula": "RbNaRe2O8", "space_group": "C2/m", "property": "band gap", "method": {"name": "HSE06, without phonons or spin–orbit coupling, but for the values that name the coupling", "program": "dft"}, "notes": ["The change that spin–orbit coupling makes to the gap is from HSE06 made self-consistent with it.", "Coordinates of k are in the reciprocal axes of the conventional cell."], "structure": {"cell": {"a": 10.426, "b": 5.892, "c": 7.324, "beta": 114.37}, "sites": [["Rb", "2a", 0, 0, 0], ["Na", "2d", 0, 0.5, 0.5], ["Re", "4i", 0.2199, 0, 0.6787], ["O", "4i", 0.1482, 0, 0.4199], ["O", "4i", 0.4014, 0, 0.7667], ["O", "8j", 0.1619, 0.2393, 0.7591]], "relaxed_in": "r²SCAN", "starting_structure": "a calculated one from the Alexandria database"}, "values": {"band_gap_eV": 5.82, "gap_type": "indirect", "valence_top_at": "zone-boundary point k = (0.5, 0.5, 0)", "conduction_bottom_at": "zone-boundary point k = (0.5, 0.5, −0.5)", "least_direct_gap_eV": 5.87, "least_direct_gap_at": "zone-boundary point k = (0, 0, 0.5)", "band_gap_with_spin_orbit_eV": 5.81, "gap_type_with_spin_orbit": "indirect, but nearly direct", "least_direct_gap_with_spin_orbit_eV": 5.83}, "ground_state": {"method": "r²SCAN", "program": "dft", "energy_above_hull_meV_per_atom": 41, "band_gap_eV": 4.75, "band_gap_with_spin_orbit_eV": 4.72, "magnetic_order": "none"}, "notes_on_the_results": {"on_the_method": {"known_error": "In our tests on 35 oxides of early transition metals to which it gave over 4 eV, HSE06's gap was always wider than the measured one, mostly an edge of absorption, by 1.0 eV on average."}}, "run_times": {"this_property": ["HSE06 single point with band energies, 2 runs (12 atoms): 13 s (18 k-points, bands at 2 k-points) and 20 s (30 k-points, bands at 7 k-points) on 16 vCPUs (Intel Xeon).", "HSE06+SOC single point with band energies (12 atoms, 18 k-points, bands at 2 k-points): 53 s on 16 vCPUs (Intel Xeon).", "Together these used 23 vCPU-minutes."]}}